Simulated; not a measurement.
{"formula": "Y2Rh3ZnGa4", "space_group": "P-4m2", "property": "relaxed structure and formation energy", "method": {"name": "r²SCAN", "program": "dft", "known_error": "On alloys and other crystals with few anions or none in our tests, it missed measured formation enthalpies by 0.05 eV per atom and volumes by 1.5% on average. Its competing phases and elements may have used any of our builds. Put on one zero, their energies agreed within 0.13 meV per atom in nine of ten, but about one magnetic run in fifty ended in another state."}, "notes": ["A learned potential took the relaxation's first steps, and DFT finished it. No distortion of lower symmetry was looked for, except any that an order of spins or orbitals brings, so the crystal may be unstable against one.", "The hull is built from a list of measured and predicted phases of these elements, in the same method. Most of those were relaxed by a learned potential and then loosely by DFT, which in a few left the potential's cell as it was.", "In our tests the cohesive energies of 22 transition metals missed by 0.4 eV per atom on average, and a compound carries its elements' errors in proportion.", "The states at the Fermi level are averaged over about 0.1 eV.", "A label such as Rh1 counts that element's sites, in the structure's order.", "The formation energy is relative to hcp Y (ferromagnetic in r²SCAN, unlike the real metal; the moments lower that metal by about 40 meV per Y atom), fcc Rh, hcp Zn and α-Ga.", "Our list of phases has no other structure of this formula, so none was compared."], "structure": {"cell": {"a": 4.006, "c": 11.041}, "sites": [["Y", "2g", 0, 0.5, 0.2576], ["Rh", "1a", 0, 0, 0], ["Rh", "2g", 0, 0.5, 0.6374], ["Zn", "1b", 0.5, 0.5, 0], ["Ga", "1c", 0.5, 0.5, 0.5], ["Ga", "1d", 0, 0, 0.5], ["Ga", "2g", 0, 0.5, 0.8625]], "relaxed_in": "r²SCAN", "before_relaxation": {"source": "a calculated one from the Alexandria database", "space_group": "P-4m2", "cell": {"a": 4.002, "c": 11.323}, "sites": [["Y", "2g", 0, 0.5, 0.2591], ["Rh", "1a", 0, 0, 0], ["Rh", "2g", 0, 0.5, 0.6397], ["Zn", "1b", 0.5, 0.5, 0], ["Ga", "1c", 0.5, 0.5, 0.5], ["Ga", "1d", 0, 0, 0.5], ["Ga", "2g", 0, 0.5, 0.861]]}}, "values": {"formation_energy_eV_per_atom": -0.75, "energy_above_hull_meV_per_atom": 78, "cohesive_energy_eV_per_atom": 4.49, "band_gap_eV": 0.0, "states_at_fermi_level_per_eV_per_atom": 0.56, "unenhanced_sommerfeld_coefficient_mJ_per_K2_per_mol_of_atoms": 1.32, "density_g_per_cm3": 7.79, "volume_Å3_per_atom": 17.72, "magnetic_order": "none", "dimensions_of_bonding": 3, "is_polar": false, "nearest_neighbours_Å": {"Rh–Ga": 2.49, "Zn–Ga": 2.51, "Y–Rh": 3.06}, "neighbours": {"Y": "6 Rh (4 at 3.06 and 2 at 3.48 Å), 8 Ga (4 at 3.13 and 4 at 3.34 Å) and 2 Zn at 3.48 Å", "Rh1": "4 Ga at 2.51 Å, 4 Zn at 2.83 Å and 4 Y at 3.48 Å [distorted cuboctahedron]", "Rh2": "5 Ga (1 at 2.49 and 4 at 2.51 Å) and 4 Y at 3.06 Å", "Zn": "4 Ga at 2.51 Å, 4 Rh at 2.83 Å and 4 Y at 3.48 Å [distorted cuboctahedron]", "Ga1 and Ga2": "4 Rh at 2.51 Å, 4 Ga at 2.83 Å and 4 Y at 3.34 Å [distorted cuboctahedron]", "Ga3": "3 Rh (1 at 2.49 and 2 at 2.51 Å), 2 Zn at 2.51 Å and 4 Y at 3.13 Å"}, "lowest_mixture_of_other_formulas": [{"formula": "Y2Rh3Ga5", "space_group": "Ibam", "share_of_atoms": 0.7, "formation_energy_eV_per_atom": -0.876, "structure_is_from": "OQMD"}, {"formula": "YRhZn4", "space_group": "F-43m", "share_of_atoms": 0.15, "formation_energy_eV_per_atom": -0.519, "structure_is_from": "Alexandria"}, {"formula": "Y2Rh4Ga3", "space_group": "Cmce", "share_of_atoms": 0.135, "formation_energy_eV_per_atom": -0.909, "structure_is_from": "OQMD"}, {"formula": "YRhGa", "space_group": "Pnma", "share_of_atoms": 0.015, "formation_energy_eV_per_atom": -0.943, "structure_is_from": "the Materials Project"}], "energy_above_that_mixture_meV_per_atom": 78}, "notes_on_the_results": {"notes": ["No lower state came from starting with parallel or opposed spins."]}, "run_times": {"relaxation_and_ground_state": ["The learned potential PET-MAD, first guess at the structure, which DFT may not use (10 atoms): 12 s on 4 vCPUs (Intel Xeon).", "r²SCAN single point, 8 runs (10 atoms): from 10 s (196 k-points, light settings) to 21 s (486 k-points) on 4 vCPUs (AMD EPYC), summing to 2.1 min.", "r²SCAN single point, 3 runs (20 atoms, spin-polarised, light settings): from 13 s (100 k-points) to 25 s (128 k-points) on 16 vCPUs (AMD EPYC), summing to 53 s.", "r²SCAN relaxation (10 atoms, 256 k-points, 5 steps): 11 s on 16 vCPUs (AMD EPYC).", "r²SCAN single point with band energies (10 atoms, 256 k-points, bands at 126 k-points): 13 s on 16 vCPUs (AMD EPYC).", "Together these used 30 vCPU-minutes."]}}